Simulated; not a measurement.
{"fragment": "BH", "formula": "BH", "covered_by": "Cl*, 10 in the cell, or 8.9 a nm²", "face": "Mo(110)", "about": "Part of a network of reactions for the thermal atomic layer deposition of Mo on itself. The slab was cut from the crystal at rev-vdW-DF2's lattice (a = 3.149 Å), and is 6.7 Å thick, with its lowest 50% of atoms held. In rev-vdW-DF2's tests of this slab with Cl, CO and an adatom, a finer k-mesh than the energies' moved an energy of adsorption by up to 0.03 eV (1.5%), a wider cell (where the site was the same) by 0.02 eV (0.8%), and more held layers by 0.02 eV (0.9%), where the percentages are of those energies' mean size. ", "method": "Plane-wave PAW DFT in our DFT code. rev-vdW-DF2 made the structures and vibrations, from starts that learned potentials proposed, and r²SCAN+rVV10, optB88-vdW and RPBE are single points on those structures. optB88-vdW is close kin to rev-vdW-DF2, so their agreement shows little. RPBE has no dispersion, so it binds large fragments too weakly, to the slab and to each other. A star marks what is adsorbed. Energies are electronic, with no zero-point energy unless they say so. PET-MAD ran with D3 dispersion. The slab is Mo64, with its lowest 32 atoms held, in a cell of 1.12 nm² by 22.5 Å, with a dipole correction. Its k-mesh is 2×2 shifted for structures and 3×3 for energies, which are extrapolated from a Gaussian smearing of 0.2 eV. Each energy had a search for lower electronic states. rev-vdW-DF2's also tested for a magnet, and the other methods have spin only where it found one. In a bond or a structure the slab's atoms are marked (s) and the layer's (l), and z is from the slab's highest atom under the layer alone. Atoms count as bonded within 1.22 times the sum of their covalent radii plus 0.1 Å, and hollows of different stacking aren't told apart. Wavenumbers are with the slab held still, so by the reduced mass the stretch of a bond to one of its atoms is too low, by up to about half where that atom is much the lighter. The layer is held still too, so the stretch of a heavy atom's bond to one of its light atoms can be several times too low. The layer's copies are spectators, and whatever the equation names is added to them. Every structure has that same count, which stay whole on the slab but are arranged anew, and its energy is taken against the layer alone, as its own search arranged it, which needn't be the lowest way. What is added can squeeze the spectators into the rest of a small cell, which can cost more than on a wide face at this coverage. Only a metal atom that is added, bare or in a complex, may bond to spectators, and not if one of its ligands is their like. Any other bond to one counts as another species, and so as another step. Whether such a layer would form, or last at a process's temperature, isn't tested here.", "the_layer_alone_in_rev-vdW-DF2": {"copies_by_their_bonds": {"Cl to 3 Mo": 10}}, "known_errors": ["Against 9 binding energies of H, O and small molecules on Ru, Rh and Ir, derived from measurements, the mean absolute error was 0.33 eV (29% of the mean size) in rev-vdW-DF2, 0.49 (43%) in r²SCAN+rVV10, 0.33 (29%) in optB88-vdW and 0.29 (25%) in RPBE. In rev-vdW-DF2, all of them were too strong. RPBE's error is mostly that of NH₃ and two alkanes, which it binds too weakly or not at all. In rev-vdW-DF2, 7 differences between them of over 0.2 eV (0.61 on average) were 25% off, and 100% had the right sign. So rev-vdW-DF2 missed our pass mark (0.2 eV and 25%, with differences under 50% off and 85% right in sign). Trends between faces are barely tested. No measured case had a halogen, a precursor or a large ligand, or was on Mo or a compound.", "That check is of clean faces. Among spectators only two values were checked, water's binding among O on Ru and CO's barrier to burning among O on Rh (with 0.44 of a layer, against the measured 0.5), and the mean absolute error was 0.18 eV (20% of the mean size) in rev-vdW-DF2, 0.33 (37%) in r²SCAN+rVV10, 0.18 (21%) in optB88-vdW and 0.27 (30%) in RPBE. These are too few for a pass.", "A lower arrangement may exist. A fragment that is no step's reactant has seldom had such a start.", "Of 161 random states and tops on covered faces, a search twice as long from another seed found one lower by over 0.1 eV for 29 (18%), by 1.12 eV at most, and only a higher one for 25. It found one for 1 of the 2 that had none.", "In 14 random cases with no spin in the narrower cells, VASP's r²SCAN+rVV10 gave the saddles' heights over their two ends within 0.008 eV of this program's on average (1.0% of their mean size), and 0.04 eV at worst."], "search": "The learned potential PET-MAD relaxed 72 starts, and then 32 changes to the lowest. Some were set aside, as a spectator rose out of contact with the slab (12 starts); it bonded to a spectator (8 starts). Another learned potential relaxed the lowest again. DFT relaxed 5 of the proposed structures.", "reaction": "BH3(g) → BH* + H2(g)", "its_energy_eV": {"covered": {"rev-vdW-DF2": -1.04, "r²SCAN+rVV10": -1.13, "optB88-vdW": -0.83, "RPBE": -0.42, "range": "0.71 eV, 83% of their mean size (0.30 eV without RPBE)", "signs": "agree"}, "clean": {"rev-vdW-DF2": -1.66, "r²SCAN+rVV10": -1.8, "optB88-vdW": -1.51, "RPBE": -1.36}}, "rise_from_the_clean_face_eV": {"rev-vdW-DF2": 0.62, "r²SCAN+rVV10": 0.67, "optB88-vdW": 0.68, "RPBE": 0.94, "range": "0.32 eV, 44% of their mean size (0.06 eV without RPBE)", "signs": "agree"}, "in_rev-vdW-DF2": {"bonded": "B to 4 Mo", "bonded_on_the_clean_face": "B to 4 Mo; H to 1 Mo", "bonds_to_the_slab_Å": {"B1–Mo(s)": [2.16, 2.18, 2.42, 2.51]}, "own_bonds_Å": {"B1–H2": 1.21}, "bader_charge_e": -0.5, "bader_charges_e": {"B1": 0.07, "H2": -0.57}, "work_function_eV": {"the_layer_alone": 4.63, "with_it": 4.68}, "wavenumbers_cm-1": "299 468 526 643 667 2509", "to_the_nearest_spectators_Å": ["B1–Cl(l) 3.06", "B1–Cl(l) 3.10", "B1–Cl(l) 3.29"], "structure_Å": "B1 0.00 0.00 1.08; H2 -0.06 0.00 2.29; Mo(s) -0.93 -1.33 -0.37; Mo(s) -1.75 1.24 -0.21; Mo(s) 1.73 -1.18 -0.13; Mo(s) 0.91 1.35 -0.35; Cl(l) 1.34 2.68 1.68; Cl(l) -1.97 -2.32 1.69; Cl(l) 1.41 -2.92 1.68"}, "run_times": ["a search for a fragment's layers with the learned potential PET-MAD (80 atoms): 1,005 s on 16 vCPUs (AMD EPYC).", "anneals by molecular dynamics, and relaxations with a learned potential, and not DFT (74 atoms): 76 s on one shared H100.", "relaxations with a learned potential, and not DFT, 2 runs (74 to 76 atoms): 2 s each on one shared H100.", "rev-vdW-DF2 relaxation of a slab in our DFT code, 10 runs (74 to 76 atoms): 46 to 139 s each on 16 vCPUs (AMD EPYC, Intel Xeon).", "rev-vdW-DF2 single point on a slab in our DFT code, with a search for lower electronic states, 3 runs (74 to 76 atoms): 24 to 422 s each on 16 vCPUs (AMD EPYC).", "a search for a fragment's poses with the learned potential PET-MAD (66 atoms): 68 s on 16 vCPUs (AMD EPYC).", "a search for a fragment's poses among spectators with the learned potential PET-MAD (76 atoms): 318 s on 16 vCPUs (AMD EPYC).", "r²SCAN+rVV10 single point on a slab in our DFT code, with a search for lower electronic states, 2 runs (74 to 76 atoms): 142 to 205 s each on 16 vCPUs (AMD EPYC, Intel Xeon).", "optB88-vdW single point on a slab in our DFT code, with a search for lower electronic states, 2 runs (74 to 76 atoms): 40 to 58 s each on 16 vCPUs (AMD EPYC).", "RPBE single point on a slab in our DFT code, with a search for lower electronic states, 2 runs (74 to 76 atoms): 28 to 79 s each on 16 vCPUs (AMD EPYC, Intel Xeon).", "rev-vdW-DF2 force constants of an adsorbate by finite differences in our DFT code (76 atoms): 309 s on 16 vCPUs (Intel Xeon)."]}